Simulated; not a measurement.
{"formula": "Ag2SiSe3", "space_group": "Cc", "property": "dielectric response", "method": {"name": "r²SCAN perturbation theory for the field, and r²SCAN+rVV10 finite displacements for the vibrations, at 0 K", "program": "dft", "known_error": "In our tests against measurements, in r²SCAN, electronic permittivities over 5, in transition metals' compounds, were typically 16% too high (12 crystals), and static ones under 20 in those compounds were 13% off (10, mostly measured at room temperature)."}, "notes": ["In our tests on crystals that have gaps under 1.5 eV and no Pb or Bi, the electronic permittivity was up to 40% off.", "The indices and the reflectance, at normal incidence, hold well below the gap and above the vibrations, and the polarisability is by Clausius and Mossotti's relation. A single permittivity is a mean over directions, and the single index and the reflectance follow from the mean electronic permittivity. The principal indices are listed lowest first, and the birefringence is their spread.", "Tensors have x along a and y in the plane of a and b, and a Born tensor is that of the atom at its site's listed position, with a row for each direction of the field. An element's sites are numbered in the structure's order.", "The listed frequencies are harmonic, at Γ and transverse, with each degenerate set given once. Stability away from Γ wasn't calculated.", "The static permittivity is for a cell that keeps its shape, so it leaves out any part from a piezoelectric strain.", "The remaining notes are on the crystal's structure and ground state.", "r²SCAN+rVV10 puts Cu's and Ag's filled d levels too high, so such a compound's gap is typically 0.6 to 1.1 eV too narrow, and can close."], "caution": "The crystal's structure or ground state is in some doubt; see the notes after the results.", "structure": {"cell": {"a": 6.525, "b": 12.855, "c": 6.593, "beta": 91.05}, "sites": [["Ag", "4a", 0.1171, 0.1327, 0.1661], ["Ag", "4a", 0, 0.2659, 0.5], ["Si", "4a", 0.5052, 0.0734, 0.5328], ["Se", "4a", 0.1658, 0.439, 0.3517], ["Se", "4a", 0.1146, 0.2755, 0.8966], ["Se", "4a", 0.1638, 0.0666, 0.5377]], "relaxed_in": "r²SCAN+rVV10", "starting_structure": "a calculated one from the Open Quantum Materials Database"}, "values": {"static_permittivity": 10.5, "electronic_permittivity": 7.69, "ionic_permittivity": 2.83, "refractive_index": 2.77, "principal_refractive_indices": [2.593, 2.837, 2.881], "birefringence": 0.288, "reflectance_below_the_gap": 0.221, "electronic_polarisability_Å3_per_formula_unit": 22.8, "static_permittivity_tensor": [[9.18, 0, -0.02], [0, 11.2, 0], [-0.02, 0, 11.2]], "electronic_permittivity_tensor": [[6.75, 0, 0.2], [0, 8.3, 0], [0.2, 0, 8.02]], "born_charges_e": [{"site": "Ag1", "mean": 1.01, "tensor": [[0.62, -0.12, 0.03], [-0.03, 1.26, 0], [0, 0.02, 1.14]]}, {"site": "Ag2", "mean": 1.2, "tensor": [[1.18, -0.07, 0.24], [0.02, 1.26, -0.03], [0.09, -0.03, 1.16]]}, {"site": "Si", "mean": 2.65, "tensor": [[2.65, 0.61, -0.34], [-0.41, 2.66, -0.17], [0.26, 0.51, 2.64]]}, {"site": "Se1", "mean": -1.72, "tensor": [[-0.99, 0.07, 0.02], [0.28, -1.77, -0.54], [-0.11, -0.39, -2.39]]}, {"site": "Se2", "mean": -1.61, "tensor": [[-1.47, 0.52, 0.07], [0.25, -1.87, -0.16], [-0.11, 0.17, -1.49]]}, {"site": "Se3", "mean": -1.53, "tensor": [[-1.98, -0.01, -0.02], [0.2, -1.55, -0.07], [-0.14, -0.05, -1.06]]}], "infrared_active_frequencies_cm-1": [38, 46, 49, 52, 55, 60, 69, 74, 84, 85, 92, 93, 112, 114, 124, 131, 141, 145, 145, 158, 164, 170, 191, 196, 206, 214, 220, 320, 374, 394, 413, 444, 460], "permittivity_that_each_adds": [0.03, 0.23, 0.06, 0.03, 0.05, 0.37, 0.19, 0.11, 0.1, 0.15, 0.08, 0.05, 0.07, 0.02, 0.03, 0.01, 0.03, 0.01, 0.07, 0.09, 0.01, 0.01, 0.01, 0.1, 0.05, 0.03, 0.0, 0.34, 0.13, 0.12, 0.03, 0.02, 0.18], "other_optical_frequencies_cm-1": [], "highest_polar_longitudinal_frequency_cm-1": 479}, "ground_state": {"method": "r²SCAN+rVV10", "program": "dft", "energy_above_hull_meV_per_atom": 10, "magnetic_order": "none"}, "notes_on_the_results": {"notes": ["Of the 2.83 that the ions add to the mean permittivity, 0.37 comes from the vibration at 60 cm⁻¹ (kinetic energy 72% Ag and 25% Se), 0.34 from that at 320 cm⁻¹ (75% Si and 25% Se) and 0.23 from that at 46 cm⁻¹ (80% Ag and 19% Se). The polar vibrations' mean frequency, weighted by what each adds and taken over inverse squares, is 83 cm⁻¹.", "The lowest optical vibration's kinetic energy is 87% Ag and 12% Se, and the highest one's 84% Si and 16% Se.", "The remaining notes are on the crystal's structure and ground state.", "The crystal's relaxation moved far from the starting structure."]}, "run_times": {"this_property": ["r²SCAN+rVV10 finite-difference Γ-point phonons with their ground state (12 atoms, 60 k-points): 3.9 min on 16 vCPUs (AMD EPYC).", "r²SCAN DFPT permittivity and Born charges with their ground state (12 atoms, 60 k-points, 6×6×6 k-mesh for the density and further k-points of its own for the field's response): 2.2 min on 16 vCPUs (AMD EPYC).", "Together these used 99 vCPU-minutes."]}}